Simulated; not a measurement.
{"formula": "Yb2Te2S2O13", "space_group": "P-1", "property": "Bader charges", "method": {"name": "r²SCAN, with Bader's analysis of the density", "program": "our DFT code", "known_error": "In our tests on over 100 crystals, our DFT code's and VASP's mean charges of an element differed by 0.01 e in the median, and by about 0.3 e at most, in perchlorates, where our DFT code's match a calculation with all the electrons."}, "notes": ["Sites are numbered by element in the order of the structure's list, and are given only where an element's atoms differ by 0.05 e or more.", "A Bader charge is not an oxidation state: in a salt it's usually smaller, and in an alloy it also counts how the atoms share the space.", "Our own script averages the atoms' charges, and gives any maximum of the density on a bond between two like atoms of a non-metal or metalloid to those atoms.", "The values leave out spin–orbit coupling.", "The remaining notes are on the crystal's structure and ground state.", "r²SCAN binds trivalent Yb too weakly, by about 0.6 eV for each Yb atom beyond its usual error, and divalent YbCl₂ by 0.4, in our tests against measurement. It also puts Yb's filled 4f levels too high, which narrows the gap of a compound of divalent Yb or closes it.", "Beside the open 4f shell of trivalent Ce, Eu or Yb, the gap in r²SCAN usually opens at the 4f levels, and was 4 to 8 times too narrow in our tests on five oxides.", "With spin–orbit coupling a gap in r²SCAN is usually too narrow, so it needn't be nearer the real one than the gap without.", "r²SCAN can choose the wrong magnetic order, or give one to a crystal that really has none."], "caution": "The crystal's structure or ground state is in some doubt; see the notes after the results.", "values": {"mean_charges_e": {"Yb": 2.3, "Te": 2.43, "S": 4.13, "O": -1.36}, "charges_of_unlike_sites_e": {"O1": -1.44, "O2": -1.43, "O3": -1.24, "O4": -1.44, "O5": -1.44, "O6": -1.43, "O7": -1.44, "O8": -1.26, "O9": -1.26, "O10": -1.44, "O11": -1.24, "O12": -1.25, "O13": -1.44}, "mean_basin_volumes_Å3": {"Yb": 12.4, "Te": 19.4, "S": 3.4, "O": 15.9}}, "structure": {"cell": {"a": 5.346, "b": 8.232, "c": 13.24, "alpha": 88.9, "beta": 87.7, "gamma": 72.56}, "sites": [["Yb", "2i", 0.0935, 0.2328, 0.3801], ["Yb", "2i", 0.2369, 0.2226, 0.8741], ["Te", "2i", 0.4455, 0.5758, 0.3653], ["Te", "2i", 0.4573, 0.4464, 0.117], ["S", "2i", 0.1097, 0.0854, 0.1267], ["S", "2i", 0.2695, 0.0739, 0.6217], ["O", "2i", 0.0438, 0.1908, 0.219], ["O", "2i", 0.112, 0.9776, 0.8952], ["O", "2i", 0.1263, 0.5892, 0.1331], ["O", "2i", 0.1435, 0.1599, 0.7153], ["O", "2i", 0.1576, 0.9389, 0.5945], ["O", "2i", 0.1563, 0.1971, 0.0441], ["O", "2i", 0.2208, 0.2045, 0.54], ["O", "2i", 0.256, 0.5623, 0.5745], ["O", "2i", 0.3079, 0.4034, 0.3323], ["O", "2i", 0.3489, 0.9422, 0.1411], ["O", "2i", 0.3906, 0.4058, 0.9616], ["O", "2i", 0.4111, 0.4173, 0.7713], ["O", "2i", 0.4457, 0.9965, 0.3653]], "relaxed_in": "r²SCAN", "starting_structure": "a measured one from the Crystallography Open Database"}, "ground_state": {"method": "r²SCAN", "program": "our DFT code", "energy_above_hull_meV_per_atom": 0, "magnetic_order": "antiferromagnetic", "kind_of_order_is_decided_in_this_method": false}, "notes_on_the_results": {"notes": ["The remaining notes are on the crystal's structure and ground state.", "The magnetic order is undecided, since the lowest states are too close to rank with confidence.", "The ground state's band edges weren't searched for again with spin–orbit coupling, so its gap with that may be too wide."]}, "run_times": {"this_property": ["Our DFT code, r²SCAN single point with Bader charges, with its SCF unconverged (38 atoms, 84 k-points, spin-polarised): 21 min on 16 vCPUs (AMD EPYC).", "Our DFT code, r²SCAN single point with Bader charges (38 atoms, 84 k-points, spin-polarised): 21 min on 32 vCPUs (AMD EPYC).", "Together these used 17 vCPU-hours."]}}